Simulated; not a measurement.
{"formula": "Sc13Hf2", "space_group": "P-1", "property": "relaxed structure and formation energy", "method": {"name": "r²SCAN", "program": "dft", "known_error": "On alloys and other crystals with few anions or none in our tests, it missed measured formation enthalpies by 0.05 eV per atom and volumes by 1.5% on average. Its competing phases and elements may have used any of our builds. Put on one zero, their energies agreed within 0.13 meV per atom in nine of ten, but about one magnetic run in fifty ended in another state."}, "notes": ["The values with spin–orbit coupling rest on a further run, with no atom moved and the spins started along c. All the others leave it out.", "The hull is built from a list of measured and predicted phases of these elements, in the same method. Most of those were relaxed by a learned potential and then loosely by DFT, which in a few left the potential's cell as it was.", "In our tests the cohesive energies of 22 transition metals missed by 0.4 eV per atom on average, and a compound carries its elements' errors in proportion.", "The states at the Fermi level are averaged over about 0.1 eV.", "A label such as Sc1 counts that element's sites, in the structure's order.", "The formation energy is relative to hcp Sc (ferromagnetic in r²SCAN, unlike the real metal; the moments lower that metal by about 40 meV per Sc atom) and hcp Hf.", "Our list of phases has no other structure of this formula, so none was compared."], "caution": "Some of these results are doubtful; see the notes after them.", "structure": {"cell": {"a": 6.01, "b": 8.165, "c": 8.187, "alpha": 65.73, "beta": 81.79, "gamma": 81.61}, "sites": [["Sc", "1a", 0, 0, 0], ["Sc", "2i", 0.0873, 0.7835, 0.4252], ["Sc", "2i", 0.1892, 0.211, 0.1924], ["Sc", "2i", 0.2837, 0.6228, 0.988], ["Sc", "2i", 0.3215, 0.9441, 0.6461], ["Sc", "2i", 0.3905, 0.4062, 0.4028], ["Sc", "2i", 0.4796, 0.1728, 0.8339], ["Hf", "2i", 0.1065, 0.4485, 0.7498]], "relaxed_in": "r²SCAN", "before_relaxation": {"source": "a calculated one from the Alexandria database", "space_group": "P-1", "cell": {"a": 5.984, "b": 8.151, "c": 8.181, "alpha": 65.51, "beta": 81.48, "gamma": 81.26}, "sites": [["Sc", "1a", 0, 0, 0], ["Sc", "2i", 0.0841, 0.7843, 0.4252], ["Sc", "2i", 0.1878, 0.2099, 0.1928], ["Sc", "2i", 0.2841, 0.6211, 0.9896], ["Sc", "2i", 0.3231, 0.9419, 0.6471], ["Sc", "2i", 0.3892, 0.4063, 0.4034], ["Sc", "2i", 0.4832, 0.1725, 0.8326], ["Hf", "2i", 0.1086, 0.4486, 0.7499]]}}, "values": {"formation_energy_eV_per_atom": 0.086, "energy_above_hull_meV_per_atom": 87, "cohesive_energy_eV_per_atom": 4.25, "band_gap_eV": 0.0, "states_at_fermi_level_per_eV_per_atom": 1.15, "unenhanced_sommerfeld_coefficient_mJ_per_K2_per_mol_of_atoms": 2.71, "density_g_per_cm3": 4.33, "volume_Å3_per_atom": 24.06, "magnetic_order": "antiferromagnetic", "kind_of_order_is_decided_in_this_method": false, "net_moment_μB_per_formula_unit": 0.0, "formation_energy_with_spin_orbit_eV_per_atom": 0.084, "band_gap_with_spin_orbit_eV": 0.0, "states_at_fermi_level_with_spin_orbit_per_eV_per_atom": 1.16, "dimensions_of_bonding": 3, "is_polar": false, "nearest_neighbours_Å": {"Sc–Hf": 2.87, "Sc–Sc": 2.91}, "neighbours": {"Sc1 and Sc3": "12 Sc at 3.17 to 3.59 Å and 2 Hf at 3.24 to 3.49 Å", "Sc2 and Sc4": "2 Hf at 2.90 to 3.22 Å and 9 Sc at 2.95 to 3.58 Å", "Sc5": "11 Sc at 2.91 to 3.59 Å", "Sc6": "11 Sc at 3.13 to 3.58 Å and 3 Hf (1 at 3.22, 1 at 3.27 and 1 at 3.30 Å)", "Sc7": "1 Hf at 2.87 Å and 10 Sc at 3.02 to 3.53 Å", "Hf": "11 Sc at 2.87 to 3.49 Å"}, "lowest_mixture_of_other_formulas": [{"formula": "Sc", "share_of_atoms": 0.84}, {"formula": "ScHf5", "space_group": "P-62m", "share_of_atoms": 0.16, "formation_energy_eV_per_atom": -0.006, "structure_is_from": "the Materials Project"}], "energy_above_that_mixture_meV_per_atom": 87}, "notes_on_the_results": {"notes": ["DFT reaches this structure both by itself and after a learned potential has taken the relaxation's first steps. No distortion of lower symmetry was looked for, except any that an order of spins or orbitals brings, so the crystal may be unstable against one.", "The magnetic order is undecided, since the lowest states are too close to rank with confidence. DFT often gives a metal weak moments that the real one lacks, so this one's may not be real.", "In its magnetic order, a distortion shifts atoms by up to 0.03 Å, which is averaged out in the structure that is given."]}, "run_times": {"relaxation_and_ground_state": ["The learned potential PET-MAD, first guess at the structure, which DFT may not use (15 atoms): 12 s on 4 vCPUs (AMD EPYC).", "r²SCAN single point, 17 runs: from 16 s (15 atoms, 96 k-points, light settings) to 8.2 min (60 atoms, 32 k-points, spin-polarised, light settings) on 16 vCPUs (Intel Xeon), summing to 50 min.", "r²SCAN relaxation, 7 runs (spin-polarised): from 1.9 min (15 atoms, 45 k-points, 4 steps) to 23 min (60 atoms, 36 k-points, 6 steps) on 16 vCPUs (Intel Xeon), summing to 65 min.", "r²SCAN single point with band energies (60 atoms, 72 k-points, bands at 112 k-points, spin-polarised): 18 min on 16 vCPUs (Intel Xeon).", "r²SCAN single point with density of states (60 atoms, 16 k-points, 128-point k-mesh for the density of states, spin-polarised): 13 min on 16 vCPUs (Intel Xeon).", "r²SCAN+SOC single point with density of states (60 atoms, 16 k-points, 128-point k-mesh for the density of states): 50 min on 16 vCPUs (Intel Xeon).", "Together these used 52 vCPU-hours."]}}